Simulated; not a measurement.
{"formula": "VCr3Ir4", "space_group": "I4/mmm", "property": "Mössbauer parameters", "of": {"nucleus": "193Ir"}, "method": {"name": "r²SCAN", "program": "dft", "known_error": "These runs use the DFT code's usual PAW data, as the ground state did."}, "notes": ["The hyperfine field rests on the calculated magnetic order, leaves out its orbital and dipolar parts, which can be as large, and isn't given as a value. It has hardly been tested at this nucleus, and may be several times off.", "Spin–orbit coupling is left out, which can move the gradients at and beside Ir. In our tests it moved some heavy elements' by next to nothing, and Bi's in Bi₂Se₃ by over half.", "The gradients are those of the magnetic state, whose order, uneven filling of the orbitals or slight distortion can give a site a gradient or an asymmetry that the structure's symmetry forbids.", "The remaining notes are on the crystal's structure and ground state.", "r²SCAN puts the magnetic metals Cr, Fe and Co too low in energy beside many of their compounds, so one that has been made can seem unstable, most of all where that element is among its competing phases.", "r²SCAN can give a metal moments that are too large, or that the real one lacks, and can choose the wrong order.", "r²SCAN's large moments on Cr made several metals' volumes over 5% too large in our tests."], "values": {"sites": {"Ir": {"isomer_shift_mm_per_s": 1.17, "quadrupole_splitting_mm_per_s": 1.57, "Vzz_1e21_V_per_m2": 10.2, "asymmetry": 0.13, "Vzz_axis": "along c", "contact_hyperfine_field_T": null}}}, "structure": {"cell": {"a": 3.879, "c": 14.556}, "sites": [["V", "2a", 0, 0, 0], ["Cr", "2b", 0, 0, 0.5], ["Cr", "4e", 0, 0, 0.25], ["Ir", "8g", 0, 0.5, 0.1215]], "relaxed_in": "r²SCAN", "starting_structure": "a calculated one from the Alexandria database"}, "ground_state": {"method": "r²SCAN", "program": "dft", "energy_above_hull_meV_per_atom": 15, "magnetic_order": "antiferromagnetic"}, "notes_on_the_results": {"notes": ["The parameters are for atoms at rest. Velocities are for the γ ray of 73 keV. The splitting has the sign of eQVzz, for the ground level's tabulated quadrupole moment Q of +751 mb (Stone, IAEA, INDC(NDS)-0833, 2021).", "At Ir the calculation gives a contact hyperfine field of size 35.1 T.", "By Löwdin's projections in the DFT code, Ir's d orbitals hold 7.95 electrons, and dxy + dx²−y² − (dxz + dyz)/2 − dz² is −0.06, with z along the axis of Vzz. These counts move charge from anions to cations, so they compare only between sites with like neighbours, and to about 0.03 electron. A positive imbalance makes Vzz more positive, but uneven p orbitals, which aren't counted, often outweigh it.", "The isomer shift is against Ir metal, from the density at the nucleus by a straight line that is fitted to the measured shifts of 7 sites. So few sites make the known error itself unsure, and five of them are complex ions, which we calculated in salts of our own choice."]}, "run_times": {"this_property": ["r²SCAN single point with electric field gradients (16 atoms, 864 k-points, spin-polarised): 58 s on 16 vCPUs (Intel Xeon).", "r²SCAN single point with electric field gradients on a coarser k-mesh as a check (16 atoms, 392 k-points, spin-polarised): 1.9 min on 4 vCPUs (Intel Xeon).", "r²SCAN single point (16 atoms, 392 k-points, spin-polarised): 38 s on 16 vCPUs (AMD EPYC).", "Together these used 33 vCPU-minutes."]}}